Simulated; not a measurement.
{"material": "amorphous B₅₄Si₄₆ oxynitride with 25% N", "nominal_atomic_percent": {"B": 21.28, "N": 15.15, "O": 45.45, "Si": 18.13}, "how_its_cells_were_made": "The learned potential PET-MAD-S 1.6 cooled 6 melts of about 99 atoms (starting temperature 3500 to 4400 K) at 96 to 120 K/ps, with its pressure corrected to DFT's, to 45% of their starting temperature, and then to 300 K in a few ps. VASP, in r²SCAN+rVV10 without spin, then relaxed each glass's atoms and volume at 0 K. Springs kept the hot anions from pairing. So fast a quench leaves more disorder than a real glass has, and the composition may really crystallise or unmix.", "caution": "Some of these results are doubtful; see the notes after them.", "cell": "Number 5 of 6. One cell's values scatter about the glass's.", "atoms_in_the_cell": {"B": 21, "N": 15, "O": 45, "Si": 18}, "structure": {"method": "A learned potential's quench, last relaxed in r²SCAN+rVV10 by our DFT code.", "cubic_cell_side_angstrom": 10.859, "positions_angstrom": {"B": [[2.53, 8.04, 1.56], [2.61, 4.53, 2.45], [10.49, 6.35, 3.88], [1.32, 6.29, 5.72], [0.48, 0.9, 1.12], [0.23, 6.91, 10.47], [4.34, 2.77, 10.54], [8.64, 4.0, 6.66], [6.22, 3.11, 5.93], [8.01, 9.18, 2.61], [6.8, 2.53, 1.58], [9.17, 6.11, 7.99], [8.45, 7.8, 4.94], [9.52, 10.38, 9.65], [9.94, 7.66, 1.72], [1.97, 7.93, 4.1], [2.94, 1.13, 0.86], [2.37, 7.8, 10.01], [4.39, 8.24, 4.58], [0.78, 6.89, 8.06], [6.68, 7.42, 1.34]], "N": [[10.41, 7.91, 0.36], [1.41, 4.37, 2.05], [1.03, 6.93, 4.49], [10.38, 6.51, 2.4], [4.69, 2.84, 9.12], [1.6, 1.55, 0.4], [1.17, 7.29, 9.34], [3.02, 8.36, 5.04], [0.61, 10.4, 1.6], [5.84, 2.78, 2.39], [3.92, 4.73, 2.92], [10.06, 1.42, 1.33], [2.11, 8.61, 0.3], [2.12, 8.61, 2.82], [7.82, 2.12, 0.74]], "O": [[0.99, 2.72, 4.73], [9.26, 8.68, 2.31], [10.38, 4.92, 4.16], [10.86, 10.14, 9.83], [3.14, 0.19, 1.83], [3.82, 4.04, 10.84], [4.06, 0.44, 8.1], [0.28, 5.62, 10.82], [3.53, 2.31, 3.96], [3.71, 5.36, 8.28], [8.99, 10.5, 8.4], [3.67, 7.49, 9.77], [1.93, 3.58, 9.14], [2.55, 1.28, 6.22], [8.61, 7.03, 8.81], [7.53, 3.33, 6.23], [4.11, 1.63, 0.35], [6.56, 0.84, 8.69], [5.32, 9.12, 5.06], [7.3, 7.49, 0.12], [1.46, 1.15, 8.59], [2.19, 9.72, 7.38], [8.44, 5.08, 7.49], [8.01, 9.06, 4.3], [3.3, 6.9, 1.56], [7.1, 10.3, 6.57], [4.76, 7.22, 3.77], [6.85, 9.03, 8.86], [8.67, 10.47, 10.72], [7.84, 10.59, 2.36], [1.29, 4.99, 6.03], [7.53, 7.69, 6.0], [5.49, 2.2, 6.65], [9.89, 3.54, 6.32], [1.65, 7.16, 6.91], [5.98, 6.58, 8.86], [10.5, 6.28, 7.67], [5.62, 3.74, 4.88], [10.38, 2.71, 9.95], [6.89, 8.36, 2.29], [9.44, 7.03, 4.68], [4.18, 7.81, 7.32], [5.85, 6.34, 1.58], [9.58, 4.16, 1.28], [1.74, 0.3, 4.0]], "Si": [[7.37, 10.39, 8.17], [6.85, 9.12, 5.52], [4.77, 3.32, 3.54], [0.03, 5.13, 1.53], [9.47, 2.78, 0.51], [0.18, 4.0, 5.27], [0.52, 9.32, 0.31], [7.19, 7.53, 9.39], [8.56, 0.55, 1.2], [4.43, 6.79, 8.55], [1.93, 10.3, 2.64], [3.47, 4.07, 9.21], [5.23, 1.59, 8.12], [2.23, 1.69, 4.7], [4.5, 6.29, 2.46], [1.12, 2.28, 9.74], [2.52, 0.46, 7.59], [2.82, 8.41, 6.69]]}}, "density": {"method": "The volume that VASP's r²SCAN+rVV10 gave after the learned potential's quench.", "known_error": "It was 4% from the measured density (root mean square) in 45 oxide glasses and dense films.", "g_per_cm3": 2.16}, "thermal_conductivity": {"method": "Calculated by the harmonic theory of Allen and Feldman, in r²SCAN+rVV10 without spin, by our plane-wave PAW DFT code. That relaxed the cell's atoms again at its volume, to 0.003 eV/Å, and found its force constants by perturbation theory, at 500 eV and Γ. They were interpolated to 4×4×4 wavevectors, with the long-ranged forces of the Born charges. A mode's diffusivity sums its couplings to the others by the heat flux, and we gave that sum's delta function a Gaussian's standard deviation of 1.9 meV, which is four spacings of the lower half of the modes. The modes have Bose–Einstein statistics, and the structure is frozen at every temperature. Anharmonicity, the long free paths of sound waves, any electrons' heat and a film's interfaces are left out.", "known_error": "It usually reads low, and it failed its check on films. For about 55 bulk oxide glasses at room temperature, it gave a median 0.8 of the measured value, and 0.65 to 1.1 for eight in ten. About a quarter of those were measured as diffusivities, which we multiplied by our own heat capacities. For 19 oxide and nitride films the median was 0.8 too, but that range was 0.5 to 1.6, and it predicted the changes between one laboratory's films no better than assuming none. In–Zn and In–Ga–Zn oxides read 0.45 to 0.75, and no oxide of Hf or Zr could be checked. Other temperatures are nearly unchecked, and the cold values can be much lower still, as Si₃N₄'s was at 100 K.", "at_300_k_w_per_m_k": 0.825, "along_x_y_and_z_at_300_k_w_per_m_k": [0.839, 0.793, 0.842], "by_temperature_w_per_m_k": {"100 K": 0.372, "150 K": 0.534, "200 K": 0.657, "250 K": 0.751, "300 K": 0.825, "400 K": 0.932, "500 K": 1.0, "600 K": 1.05}}, "dielectric_response": {"method": "Perturbation theory in r²SCAN+rVV10 by our DFT code, on a shifted 2×2×2 mesh, with the ions' part from the harmonic modes at Γ. One soft mode can dominate that part in a cell.", "known_error": "These weren't themselves checked against measurements. In 356 oxide cells both constants were a median 2% above those of a method in VASP, whose static constant erred by about 25% against measured oxides. That one was 1.6 to 1.8 times too high for five of nine films with much La or Zr, and only 0.4 to 0.6 of the four highest measured constants, those of Nb₂O₅, SrTa₂O₆, LaLuO₃ and a bismuth borate.", "electronic_dielectric_constant": 2.46, "static_dielectric_constant": 4.23, "mean_born_charges_e": {"B": 2.12, "N": -1.91, "O": -1.66, "Si": 3.27}}, "notes_on_the_results": {"caution": ["In this cell, as last relaxed in r²SCAN+rVV10 by our DFT code, boron has only two neighbours within 2 Å at 2 of 21 sites. The learned potential's fast quench often leaves such atoms, which a real glass needn't have. In r²SCAN+rVV10, cells with them typically have a harmonic mode at 1,800 to 2,100 cm⁻¹, which cells without them lack."]}, "run_times": ["r²SCAN+rVV10 relaxation, perturbation theory with a field and Allen–Feldman sums in our DFT code (99 atoms): 322 s on 16 vCPUs (AMD EPYC)."]}